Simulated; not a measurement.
{"formula": "Cu2NiO4", "space_group": "C2/m", "property": "lattice thermal conductivity", "of": {"temperature_K": 300}, "method": {"name": "harmonic phonons by finite displacements in r²SCAN+U", "program": "Our DFT code for the forces and phonopy 4.13 for the interpolation, with our own scripts for the force constants and sums", "known_error": "In our tests of r²SCAN, 11 of 136 crystals with a measured structure had an imaginary mode, and in 7 crystals whose lowest mode was at 20i to 73i cm⁻¹, VASP's lay within 9 cm⁻¹ of it."}, "notes": ["Wavevectors q are in the reciprocal axes of the conventional cell.", "The remaining notes are on the crystal's structure and ground state.", "r²SCAN binds monovalent Cu in oxides too weakly against divalent Cu and the metal, by about 0.1 eV for each Cu atom in our test against measurement. So it makes Cu₂O unstable against CuO and Cu, though the real one is stable.", "In our tests on oxides of divalent Mn or Ni, the gap in r²SCAN with a U was mostly too narrow, by up to 1.8 eV.", "r²SCAN+U can choose the wrong magnetic order, or give one to a crystal that really has none.", "With a U, an order of the d orbitals can distort a crystal far more than it really does."], "caution": "Some of these results are doubtful; see the notes after them.", "values": {"conductivity_W_per_m_K": null}, "structure": {"cell": {"a": 11.496, "b": 5.357, "c": 5.414, "beta": 114.32}, "sites": [["Cu", "2a", 0, 0, 0], ["Cu", "2c", 0, 0, 0.5], ["Cu", "4e", 0.25, 0.25, 0], ["Ni", "4i", 0.3763, 0, 0.608], ["O", "4i", 0.2475, 0, 0.2261], ["O", "4i", 0.2575, 0, 0.7773], ["O", "8j", 0.0006, 0.2315, 0.7498]], "relaxed_in": "r²SCAN+U (U = 2.4 eV on Ni)", "starting_structure": "a calculated one from the Alexandria database"}, "ground_state": {"method": "r²SCAN+U", "program": "our DFT code", "energy_above_hull_meV_per_atom": 98, "magnetic_order": "antiferromagnetic"}, "notes_on_the_results": {"notes": ["No conductivity was calculated, since the Boltzmann equation needs every phonon to be real.", "There are imaginary modes at 6 of the 6 wavevectors that were calculated. The lowest calculated mode is 103i cm⁻¹ at q = (1/2, 1/2, 0). It has 46% of its kinetic energy on Cu, 29% on O and 25% on Ni. So the crystal would distort at 0 K, unless zero-point motion prevents it. Heat can make such a structure stable, which harmonic phonons can't show.", "Its d or f orbitals are ordered, and how its modes split depends on which of their states the search found.", "The remaining notes are on the crystal's structure and ground state.", "The crystal's relaxation began in space group I4_1/amd with 14 atoms in the primitive cell, and didn't keep that symmetry.", "Another structure of this formula, one from the Materials Project in space group C2/c, lies 22 meV per atom below the crystal."]}, "run_times": {"this_property": ["Our DFT code, r²SCAN+U single point, 119 runs (spin-polarised): from 94 s (28 atoms, 192 k-points) to 8.2 min (56 atoms, 96 k-points) on 16 vCPUs (AMD EPYC), summing to 9.3 h.", "Our DFT code, PBEsol+U single point, 2 runs (28 atoms, 30 k-points, spin-polarised): 19 to 39 s each on 4 vCPUs (AMD EPYC).", "Our DFT code, PBEsol+U single point, 2 runs (28 atoms, spin-polarised): 23 s (144 k-points) and 24 s (160 k-points) on 16 vCPUs (AMD EPYC).", "Our DFT code, PBEsol+U search for the lowest filling of the orbitals (28 atoms, 12 k-points, spin-polarised, light settings): 1.7 min on 4 vCPUs (AMD EPYC).", "Our DFT code, PBEsol+U relaxation (28 atoms, 72 k-points, spin-polarised, 8 steps): 45 s on 16 vCPUs (AMD EPYC).", "Our DFT code, PBEsol+U single point with band energies, 3 runs (28 atoms, 144 k-points, spin-polarised): from 23 s (bands at 42 k-points) to 49 s (bands at 142 k-points) on 16 vCPUs (AMD EPYC), summing to 97 s.", "Our DFT code, PBEsol+U DFPT permittivity and Born charges with their ground state (28 atoms, 144 k-points, 384-point k-mesh for the field's response in a reduced basis, spin-polarised): 23 min on 32 vCPUs (Intel Xeon).", "phonopy, phonon spectrum and thermal properties from given force constants (14 atoms): 8 s on 4 vCPUs (AMD EPYC).", "phonopy, phonon density of states from given force constants (14 atoms): 4 s on 4 vCPUs (AMD EPYC).", "Together these used 162 vCPU-hours."]}}